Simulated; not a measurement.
{"formula": "MgAg2Zn", "space_group": "Imm2", "property": "electric field gradients and quadrupole couplings", "method": {"name": "r²SCAN", "program": "dft", "known_error": "In our tests on 74 crystals, 83 quadrupole couplings of various elements lay typically 10% from the measured ones, and within 25% four times in five, though small ones can be far off."}, "notes": ["The gradients are for atoms at rest. Vzz is the tensor's principal value of largest size. A coupling is the size of eQVzz/h, for the isotope's tabulated quadrupole moment Q (Stone, IAEA, INDC(NDS)-0833, 2021). A site's number counts its element's sites in the structure's order."], "caution": "Some of these results are doubtful; see the notes after them.", "values": {"sites": {"Mg": {"Vzz_1e21_V_per_m2": 0.52, "asymmetry": 0.03, "isotope": "25Mg", "quadrupole_coupling_size_MHz": 2.5, "highest_NQR_line_MHz": 0.751}, "Ag1": {"Vzz_1e21_V_per_m2": -4.81, "asymmetry": 0.04}, "Ag2": {"Vzz_1e21_V_per_m2": -3.63, "asymmetry": 0.08}, "Zn": {"Vzz_1e21_V_per_m2": -0.32, "asymmetry": 0.1, "Vzz_axis": "along c", "isotope": "67Zn", "quadrupole_coupling_size_MHz": 0.947, "highest_NQR_line_MHz": 0.284}}}, "structure": {"cell": {"a": 3.901, "b": 3.982, "c": 8.565}, "sites": [["Mg", "2a", 0, 0, 0], ["Ag", "2a", 0, 0, 0.498], ["Ag", "2b", 0, 0.5, 0.2489], ["Zn", "2b", 0, 0.5, 0.7507]], "relaxed_in": "r²SCAN", "starting_structure": "a calculated one from the Alexandria database"}, "ground_state": {"method": "r²SCAN", "program": "dft", "energy_above_hull_meV_per_atom": 15, "magnetic_order": "none"}, "notes_on_the_results": {"notes": ["At Mg, Ag1 and Ag2, a coarser mesh of k-points may change the gradient by up to a quarter, or by 0.04 × 10²¹ V/m² where it is small.", "The remaining notes are on the crystal's structure and ground state.", "The crystal's structure is within 0.1 Å of space group I-4m2.", "The crystal's relaxation began in space group Cm with 4 atoms in the primitive cell, and ended within 0.03 Å of the higher symmetry of space group Imm2.", "Another structure of this formula, a measured one (COD 1509668) in space group Fm-3m, lies 11 meV per atom below the crystal."]}, "run_times": {"this_property": ["r²SCAN single point with electric field gradients, 2 runs (4 atoms): 25 s (6,615 k-points) and 68 s (16,000 k-points) on 16 vCPUs (Intel Xeon)."]}}